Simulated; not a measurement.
{"formula": "Sr2LaF8", "space_group": "Immm", "property": "relaxed structure and formation energy", "method": {"name": "r²SCAN", "program": "dft", "known_error": "On oxides and halides in our tests, it missed measured formation enthalpies by 0.07 eV per atom and volumes by 1% on average. Its competing phases and elements may have used one too. Put on one zero, their energies agreed within 0.13 meV per atom in nine of ten, but about one magnetic run in fifty ended in another state."}, "notes": ["DFT took every step of the relaxation. No distortion of lower symmetry was looked for, except any that an order of spins or orbitals brings, so the crystal may be unstable against one.", "The hull is built from a list of measured and predicted phases of these elements, in the same method. Most of those were relaxed by a learned potential and then loosely by DFT, which in a few left the potential's cell as it was.", "A label such as F1 counts that element's sites, in the structure's order.", "The formation energy is relative to fcc Sr (ferromagnetic in r²SCAN, unlike the real metal; the moments lower that metal by about 8 meV per Sr atom), double hcp La and F₂ molecules.", "Our list of phases has no other structure of this formula, so none was compared.", "Where the moments lie on non-metals, the gap in r²SCAN can be far narrower than a hybrid functional's.", "r²SCAN can choose the wrong magnetic order, or give one to a crystal that really has none."], "caution": "Some of these results are doubtful; see the notes after them.", "values": {"formation_energy_eV_per_atom": -3.9, "energy_above_hull_meV_per_atom": 57, "cohesive_energy_eV_per_atom": 5.22, "band_gap_eV": 1.06, "gap_is_direct": false, "least_direct_gap_eV": 1.18, "density_g_per_cm3": 5.06, "volume_Å3_per_atom": 13.89, "magnetic_order": "ferromagnetic", "kind_of_order_is_decided_in_this_method": false, "net_moment_μB_per_formula_unit": 1.0, "dimensions_of_bonding": 3, "is_polar": false, "nearest_neighbours_Å": {"F–F": 2.01, "La–F": 2.47, "Sr–F": 2.49}, "neighbours": {"Sr": "12 F (8 at 2.49 to 2.52 and 4 at 3.16 to 3.19 Å)", "La": "12 F (4 at 2.47, 4 at 2.52 and 4 at 2.90 Å)", "F1": "1 F at 2.01 Å, 2 Sr at 2.51 Å and 2 La at 2.90 Å", "F2": "2 La at 2.47 Å (111° apart) and 4 Sr (2 at 3.16 and 2 at 3.19 Å)", "F3": "3 Sr (1 at 2.49 and 2 at 2.52 Å) and 1 La at 2.52 Å"}, "shortest_distances_of_other_pairs_Å": {"Sr–La": 3.81, "Sr–Sr": 3.98}, "lowest_mixture_of_other_formulas": [{"formula": "SrF2", "space_group": "Fm-3m", "share_of_atoms": 0.545, "formation_energy_eV_per_atom": -4.24, "structure_is_from": "the Materials Project"}, {"formula": "LaF3", "space_group": "P-3c1", "share_of_atoms": 0.364, "formation_energy_eV_per_atom": -4.508, "structure_is_from": "the Materials Project"}, {"formula": "F2", "space_group": "C2/c", "share_of_atoms": 0.091, "formation_energy_eV_per_atom": -0.048, "structure_is_from": "the Materials Project"}], "energy_above_that_mixture_meV_per_atom": 57}, "structure": {"cell": {"a": 4.076, "b": 6.133, "c": 12.227}, "sites": [["Sr", "4i", 0, 0, 0.3119], ["La", "2a", 0, 0, 0], ["F", "4h", 0, 0.164, 0.5], ["F", "4j", 0.5, 0, 0.1148], ["F", "8l", 0, 0.2655, 0.1575]], "relaxed_in": "r²SCAN", "before_relaxation": {"source": "a calculated one from the Alexandria database", "space_group": "Immm", "cell": {"a": 4.125, "b": 6.222, "c": 12.349}, "sites": [["Sr", "4i", 0, 0, 0.3148], ["La", "2a", 0, 0, 0], ["F", "4h", 0, 0.1696, 0.5], ["F", "4j", 0.5, 0, 0.1132], ["F", "8l", 0, 0.262, 0.1577]]}}, "notes_on_the_results": {"notes": ["Through its 12 F, Sr shares faces with 6 Sr and 5 La, an edge with 1 Sr, and corners with 2 Sr and 2 La. Through its 12 F, La shares faces with 10 Sr and 2 La, and corners with 4 Sr.", "Started from a learned potential's guess instead, DFT relaxes the crystal into another form, which isn't clearly lower.", "The magnetic order is undecided, since the lowest states are too close to rank with confidence.", "The band gap is indirect, from a point near k = (0.47, 0, 0.17) to the zone-boundary point k = (0, 0.5, 0.5). Both edges of the gap belong to the minority spin. The least direct gap within one spin lies at a point near k = (0.37, 0.5, 0.42). Here k is in the reciprocal axes of the conventional cell."]}, "run_times": {"relaxation_and_ground_state": ["The learned potential PET-MAD, first guess at the structure, which DFT may not use (11 atoms): 12 s on 4 vCPUs (Intel Xeon).", "r²SCAN single point, 20 runs: from 6 s (11 atoms, 72 k-points, light settings) to 32 s (11 atoms, 240 k-points, spin-polarised) on 4 vCPUs (AMD EPYC), summing to 5.0 min.", "r²SCAN single point, 19 runs (spin-polarised): from 8 s (11 atoms, 320 k-points, light settings) to 52 s (44 atoms, 144 k-points) on 16 vCPUs (AMD EPYC), summing to 5.7 min.", "r²SCAN relaxation, 3 runs (11 atoms, spin-polarised): from 8 s (72 k-points, 6 steps) to 14 s (243 k-points, 7 steps) on 16 vCPUs (AMD EPYC), summing to 30 s.", "r²SCAN single point (11 atoms, 72 k-points, spin-polarised, light settings): 41 s on 4 vCPUs (AMD EPYC).", "r²SCAN single point with band energies, 2 runs (11 atoms, 240 k-points, spin-polarised): 12 s (bands at 80 k-points) and 12 s (bands at 47 k-points) on 16 vCPUs (AMD EPYC).", "Together these used 2.1 vCPU-hours."]}}